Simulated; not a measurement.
{"formula": "Rb4Ce3TbS8", "space_group": "R-3m", "property": "band gap", "method": {"name": "HSE06, without phonons or spin–orbit coupling", "program": "our DFT code", "known_error": "We have no test on such magnets, and in our tests on 44 magnetic insulators of 3d metals HSE06 missed the measured gap by 0.7 eV on average."}, "notes": ["Real 4f levels can lie within the gap, and absorb light below it.", "The remaining notes are on the crystal's structure and ground state.", "Tb is calculated as trivalent, with its 4f electrons held in the core, so their moment and levels are left out. Its PAW file is pslibrary's, regenerated with an added f projector that was set by agreement with VASP.", "r²SCAN leaves the 4f electron of trivalent Ce at the Fermi level, which can make an insulator a metal. A partly filled 4f shell has several states in r²SCAN, and a calculation can end in one that is up to 0.1 eV per atom above the lowest.", "r²SCAN+rVV10 can choose the wrong magnetic order, or give one to a crystal that really has none."], "caution": "The crystal's structure or ground state is in some doubt; see the notes after the results.", "values": {"band_gap_eV": 2.88, "gap_type": null, "least_direct_gap_eV": null}, "structure": {"cell": {"a": 8.395, "c": 22.815}, "sites": [["Rb", "3a", 0, 0, 0], ["Rb", "9e", 0.5, 0, 0], ["Ce", "9d", 0.5, 0, 0.5], ["Tb", "3b", 0, 0, 0.5], ["S", "6c", 0, 0, 0.2333], ["S", "18h", 0.1624, 0.8376, 0.5658]], "relaxed_in": "r²SCAN+rVV10", "starting_structure": "a calculated one from the Alexandria database"}, "ground_state": {"method": "r²SCAN+rVV10", "program": "our DFT code", "energy_above_hull_meV_per_atom": 4, "band_gap_eV": 0.81, "magnetic_order_without_the_4f_moments_of_Tb": "antiferromagnetic", "kind_of_order_is_decided_in_this_method": false}, "notes_on_the_results": {"notes": ["Whether the gap is direct is left open, since the calculated cell, of 32 atoms, is nearly 8 copies of a smaller one, whose bands it folds together.", "The remaining notes are on the crystal's structure and ground state.", "The magnetic order is undecided, since the states that were compared may fill their orbitals differently."]}, "run_times": {"this_property": ["Our DFT code, HSE06 single point with band energies (32 atoms, 8 k-points, bands at 4 k-points, spin-polarised): 19 min on 32 vCPUs (AMD EPYC)."]}}